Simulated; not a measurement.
{"formula": "MgFeAlCr3O8", "space_group": "P1", "property": "magnetic ordering temperature, exchange couplings and magnons", "method": {"name": "r²SCAN linear response, with a classical Monte Carlo", "program": "The DFT code and UppASD 6.0.2"}, "notes": ["These values belong to the calculated collinear order, which may well not be the real one, and another order would have others.", "The spins are turned slightly, with all the electrons free to relax, and the energy is mapped on E = −Σ J e·e over pairs of unit vectors, so a positive J favours parallel spins.", "The response leaves out the U with which the crystal was relaxed.", "The model leaves out anisotropy, which can hold a collinear order against a small gain.", "The Curie–Weiss temperature is much rougher than an ordering temperature, and can have the wrong sign where couplings compete.", "A coupling's neighbours are the number of such pairs that an atom of its first site has, on average.", "An element's sites are numbered as they come in the structure.", "The remaining notes are on the crystal's structure and ground state.", "In our tests on oxides, the gap in r²SCAN with a U missed measured ones by 0.5 eV on average, and was about as often too wide as too narrow.", "r²SCAN+U can choose the wrong magnetic order, or give one to a crystal that really has none.", "With a U, an order of the d orbitals can distort a crystal far more than it really does."], "caution": "Some of these results are doubtful; see the notes after them.", "values": {"neel_temperature_K": null, "mean_field_temperature_K": null, "curie_weiss_temperature_K": -230, "model_keeps_the_order": false, "magnon_bandwidth_meV": null, "mean_spins_with_what_they_induce_μB": {"Fe": 3.92, "Cr2": 2.96, "Cr1": 2.96, "Cr3": 2.93}, "chief_couplings": [{"pair": "Cr2–Cr3", "distance_Å": 2.91, "neighbours": 1, "spins": "opposed", "J_meV": -14.1}, {"pair": "Cr2–Cr3", "distance_Å": 2.95, "neighbours": 1, "spins": "parallel", "J_meV": -6.3}, {"pair": "Cr1–Cr3", "distance_Å": 2.93, "neighbours": 1, "spins": "opposed", "J_meV": -11.9}, {"pair": "Cr1–Cr3", "distance_Å": 2.97, "neighbours": 1, "spins": "parallel", "J_meV": -2.5}, {"pair": "Cr2–Cr1", "distance_Å": 2.96, "neighbours": 1, "spins": "parallel", "J_meV": -6.8}, {"pair": "Cr2–Cr1", "distance_Å": 2.96, "neighbours": 1, "spins": "parallel", "J_meV": -2.8}, {"pair": "Fe–Cr2", "distance_Å": 3.4, "neighbours": 1, "spins": "opposed", "J_meV": -8.7}, {"pair": "Fe–Cr2", "distance_Å": 3.44, "neighbours": 1, "spins": "opposed", "J_meV": -10.3}, {"pair": "Fe–Cr1", "distance_Å": 3.4, "neighbours": 1, "spins": "opposed", "J_meV": -9.5}, {"pair": "Fe–Cr1", "distance_Å": 3.44, "neighbours": 1, "spins": "parallel", "J_meV": -9.4}, {"pair": "Fe–Cr3", "distance_Å": 3.46, "neighbours": 1, "spins": "opposed", "J_meV": -10.5}]}, "structure": {"cell": {"a": 5.839, "b": 5.862, "c": 5.866, "alpha": 60.04, "beta": 60.52, "gamma": 89.72}, "sites": [["Mg", "1a", 0, 0, 0], ["Fe", "1a", 0.2434, 0.7534, 0.499], ["Al", "1a", 0.6239, 0.3755, 0.2494], ["Cr", "1a", 0.1236, 0.3758, 0.2487], ["Cr", "1a", 0.6241, 0.8767, 0.7475], ["Cr", "1a", 0.6258, 0.374, 0.746], ["O", "1a", 0.3842, 0.611, 0.777], ["O", "1a", 0.3951, 0.611, 0.2221], ["O", "1a", 0.3972, 0.1678, 0.2205], ["O", "1a", 0.4101, 0.1461, 0.7083], ["O", "1a", 0.8322, 0.603, 0.7901], ["O", "1a", 0.8539, 0.5895, 0.2683], ["O", "1a", 0.8551, 0.1419, 0.2699], ["O", "1a", 0.868, 0.1361, 0.7221]], "relaxed_in": "r²SCAN+U (U = 2.5 eV on Fe and 1 eV on Cr)", "starting_structure": "a calculated one from the Materials Project"}, "ground_state": {"method": "r²SCAN+U", "program": "dft", "energy_above_hull_meV_per_atom": 4, "magnetic_order": "antiferromagnetic"}, "notes_on_the_results": {"notes": ["In this calculation it is an insulator. The moment on O2 (0.12 μB) counts as induced, and not as a spin. Induced moments are by Hirshfeld's partitioning.", "All of one atom's couplings add up to: Fe +43.3, Cr2 +11.6, Cr1 +2.88, Cr3 +41.4 meV. In such a sum each counts as positive where it favours this order. The model fades them out between 7 and 14 Å, and each sum is of the faded ones, though the chief couplings are given whole. Couplings that aren't listed change these sums markedly. In the model, parallel spins lie 42 meV per spin above this order, with the structure held.", "Cooled in UppASD, the model ends in a spiral or canted state, 2.4 meV per spin below this order. That gain is 16.1% of the cooled state's energy. In that state the Cr2–Cr1 pairs at 2.96 Å that are parallel in this order have a mean cosine of −0.16, and the Fe–Cr1 pairs at 3.44 Å that are parallel in this order have a mean cosine of −0.45.", "In a classical Monte Carlo (UppASD) the cooled state orders at 34 K, against 126 K in mean field. Since that state isn't the collinear order that was calculated, neither of its temperatures is given as a value. Couplings from small turns may not hold so far from the calculated order, so they suggest only that turning some spins would lower it.", "The response is on a k-mesh of 108 points, with a smearing of 0.05 eV.", "With the same couplings, quantum spins that all had one S would have mean-field and Curie–Weiss temperatures (S + 1)/S times as large as these classical ones. But the model's moments differ in size, and if the real spins do too, no such factor holds.", "For Cr, Mn, Fe and Ni, r²SCAN's couplings are usually too strong (judging by Alaei et al., arXiv:2504.15764). Classical spins order too low, which partly hides that in the temperature.", "The remaining notes are on the crystal's structure and ground state.", "The crystal's structure is within 0.1 Å of space group R3m.", "The crystal's relaxation began in space group R3m with 14 atoms in the primitive cell, and didn't keep that symmetry.", "In rougher runs, whose k-points may differ, another magnetic order lies only 1.9 meV per Fe or Cr atom above the one that is given, and has a gap in r²SCAN+U that is about 0.3 eV narrower."]}, "run_times": {"this_property": ["r²SCAN single point (28 atoms, 60 k-points, spin-polarised, light settings): 38 s on 16 vCPUs (AMD EPYC).", "r²SCAN single point with exchange couplings (28 atoms, 108 k-points, spin-polarised): 9.5 min on 16 vCPUs (Intel Xeon).", "UppASD, classical Heisenberg Monte Carlo temperature scan with the model's ground state (8 spins and 1,266 couplings per cell, supercells of some thousands of spins): 3.6 min on 2 vCPUs (AMD EPYC).", "Together these used 2.8 vCPU-hours."]}}